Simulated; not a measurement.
{"material": "PbHf₀.₂₅Ti₀.₇₅O₃/Ba₀.₅Sr₀.₅Zr₀.₂₅Ti₀.₇₅O₃ on SrTiO₃(001)", "family": "junctions of perovskite oxides", "design": {"substrate": "SrTiO3", "face": "001", "first": "PbHf0.25Ti0.75O3", "second": "Ba0.5Sr0.5Zr0.25Ti0.75O3"}, "junction": "PbHf₀.₂₅Ti₀.₇₅O₃/Ba₀.₅Sr₀.₅Zr₀.₂₅Ti₀.₇₅O₃ on SrTiO₃(001)", "structure": "perovskite", "substrate": "SrTiO₃", "face": "(001)", "method": {"program": "dft", "version": "0.2.0 for most permittivities and relaxations of superlattices", "settings": "PAW at 520 eV. Each layer is relaxed in r²SCAN as a strained bulk crystal. Its band edges are those of a dielectric-dependent hybrid, which is PBE0 with its share of exact exchange set once to the inverse of the layer's electronic permittivity in r²SCAN. r²SCAN adds the shifts from a finer k-mesh and from spin–orbit coupling. The potentials at the atoms of an r²SCAN superlattice line up the two layers, whose middles are held while the interfaces relax, and the barriers are the mean of its two interfaces'."}, "check_against_measurements": {"summary": "The barrier for holes was compared with five measured junctions (Schafranek et al., 2011; Treske et al., 2015; Baniecki et al., 2017; Kim et al., 2019; Hoffmann et al., 2026), which are too few for a verdict. Two of the five are photoemission values that their authors think 0.3 and 0.4 eV too small, and two more junctions were left out since laboratories disagree. Its mean error was 0.58 eV in a value, more than the measured values' mean size of 0.34 eV, and 0.43 eV in a change between two junctions, which beats predicting no change (0.73 eV) only through one of the five. Two barriers calculated as 1.1 eV were measured as 0.16 and 0.30 eV, and one calculated as −0.54 eV as 0.15 eV. HSE06, which hadn't been chosen beforehand, did better on the same five, with 0.37 eV in a value and 0.16 eV in a change. The barrier for electrons did worse than predicting no change, with a mean error of 1.2 eV on six junctions, whose values were derived from valence offsets and gaps, or from tunnelling fits that their authors call underestimates (Kim et al., 2017 and 2019; Cho et al., 2021). Alloys and the gaps are unchecked.", "properties": {"barrier for holes": {"bar": "missed, with too few cases, an error in a change of 0.43 eV, against a bar of 0.35 and 0.73 for predicting no change, and an error in a value of 0.58 eV, against a bar of 0.17", "least_change_taken_as_resolved": "0.75 eV"}}, "failed": {"barrier for electrons": "an error in a change of 0.83 eV, against a bar of 0.13 and 0.27 for predicting no change"}}, "warnings": "An alloy is one small ordered cell, the interfaces are undoped, and the atoms don't vibrate. Whether a layer could be grown, or would relax its strain, separate or take another structure, is untested. Each bulk layer keeps a centre of inversion, so a ferroelectric is calculated unpolarised. The superlattice's free planes can polarise. In five junctions with a titanate, barring their moves in the plane changed the r²SCAN line-up by up to 0.05 eV. Relaxed in the DFT code's r²SCAN, eleven alloys' lattice constants lay from 0.1% below to 0.8% above the interpolated ones, so an alloy's strains can be out by that much. Two B cations in equal amounts are in rock-salt order, whose gap may be far from a random alloy's. The layers share an AO plane at one interface and a BO₂ plane at the other, and the barriers are the mean of the two. Those planes leave no charge even where the cations' valences differ, so any electron gas is left out.", "definitions": "The barrier for electrons is the second layer's conduction edge less the first's, and that for holes is the first's valence edge less the second's. Of the four methods, the last is the result, and the only one that the check against measurements speaks of. The substrate only sets the lattice in the plane. Strain is positive under tension, against a lattice that in an alloy is interpolated linearly between calculated ones.", "barriers_from_the_first_layer_into_the_second_eV": {"r²SCAN": {"electrons": -0.177, "holes": 0.777}, "HSE06": {"electrons": -0.221, "holes": 1.098}, "dielectric-dependent hybrid": {"electrons": -0.071, "holes": 1.217}, "that hybrid with spin–orbit coupling": {"electrons": -0.044, "holes": 1.212}}, "calculated_alignment": "between straddling and staggered, as one barrier is under 0.1 eV", "layers": [{"material": "PbHf₀.₂₅Ti₀.₇₅O₃", "is_an_ordered_model_of_an_alloy": true, "strains_along_the_cell_vectors_in_the_plane_percent": [-1.83, -1.83], "principal_strains_in_the_plane_percent": [-1.83, -1.83], "strain_along_the_growth_percent": 1.98, "mean_bonds_A": {"Hf–O": 2.063, "Ti–O": 1.968}, "mean_B_O_B_angles_degrees": {"in the plane": 165.6, "across the plane": 177.9}, "electronic_permittivity_r2scan": 7.11, "share_of_exact_exchange": 0.141, "orbitals_of_the_edges_r2scan": {"valence": {"O 2p": 0.738, "Pb 6s": 0.258}, "conduction": {"Ti 3d": 1.0}}, "gap_eV": {"r²SCAN": 1.776, "HSE06": 2.583, "dielectric-dependent hybrid": 2.471, "that hybrid with spin–orbit coupling": 2.447}, "structure_before_relaxing_A": {"symbols": ["O", "O", "O", "O", "O", "O", "O", "O", "O", "O", "O", "O", "Hf", "Ti", "Ti", "Ti", "Pb", "Pb", "Pb", "Pb"], "cell": [[5.524, 0.0, 0.0], [0.0, 5.524, 0.0], [0.0, 0.0, 8.04569]], "positions": [[1.2429, 1.5191, -0.201162], [4.0049, 1.2429, 0.201162], [1.5191, 4.2811, -0.201162], [4.2811, 4.0049, 0.201162], [0.276173, 0.0, 2.011423], [2.485827, 2.762, 2.011423], [1.2429, 1.5191, 4.224007], [4.0049, 1.2429, 3.821683], [1.5191, 4.2811, 4.224007], [4.2811, 4.0049, 3.821683], [-0.276173, 0.0, 6.034268], [3.038173, 2.762, 6.034268], [0.0, 0.0, 0.0], [2.762, 2.762, 0.0], [0.0, 0.0, 4.022845], [2.762, 2.762, 4.022845], [2.762, 0.0, 2.011423], [0.0, 2.762, 2.011423], [2.762, 0.0, 6.034268], [0.0, 2.762, 6.034268]]}, "structure_after_relaxing_A": {"symbols": ["O", "O", "O", "O", "O", "O", "O", "O", "O", "O", "O", "O", "Hf", "Ti", "Ti", "Ti", "Pb", "Pb", "Pb", "Pb"], "cell": [[5.524, 0.0, 0.0], [0.0, 5.524, 0.0], [0.000466, -0.008834, 8.114511]], "positions": [[1.152584, 1.687698, 8.099439], [3.827538, 1.152204, 0.02517], [1.696928, 4.362961, 8.089341], [4.371883, 3.827468, 0.015072], [0.033273, -0.013036, 2.085858], [2.726235, 2.772373, 2.04439], [1.457527, 1.301247, 4.070636], [4.218495, 1.452737, 4.030549], [1.305971, 4.062429, 4.083963], [4.066939, 4.213919, 4.043876], [5.491193, 0.004202, 6.028653], [2.798231, 2.742792, 6.070121], [-0.0, -0.0, 0.0], [2.762, 2.762, 0.0], [0.000233, -0.004417, 4.057256], [2.762233, 2.757583, 4.057256], [2.759068, -0.009246, 2.089598], [0.013864, 2.759696, 2.089193], [2.765398, 0.000412, 6.024913], [-0.013398, 2.755469, 6.025319]]}}, {"material": "Ba₀.₅Sr₀.₅Zr₀.₂₅Ti₀.₇₅O₃", "is_an_ordered_model_of_an_alloy": true, "strains_along_the_cell_vectors_in_the_plane_percent": [-2.39, -2.39], "principal_strains_in_the_plane_percent": [-2.39, -2.39], "strain_along_the_growth_percent": 2.11, "mean_bonds_A": {"Zr–O": 2.066, "Ti–O": 1.966}, "mean_B_O_B_angles_degrees": {"in the plane": 170.1, "across the plane": 180.0}, "electronic_permittivity_r2scan": 5.38, "share_of_exact_exchange": 0.186, "orbitals_of_the_edges_r2scan": {"valence": {"O 2p": 0.998}, "conduction": {"Ti 3d": 0.998}}, "gap_eV": {"r²SCAN": 2.376, "HSE06": 3.46, "dielectric-dependent hybrid": 3.617, "that hybrid with spin–orbit coupling": 3.615}, "structure_before_relaxing_A": {"symbols": ["O", "O", "O", "O", "O", "O", "O", "O", "O", "O", "O", "O", "Zr", "Ti", "Ti", "Ti", "Ba", "Sr", "Ba", "Sr"], "cell": [[5.524, 0.0, 0.0], [0.0, 5.524, 0.0], [0.0, 0.0, 8.120798]], "positions": [[1.2429, 1.5191, -0.202995], [4.0049, 1.2429, 0.202995], [1.5191, 4.2811, -0.202995], [4.2811, 4.0049, 0.202995], [0.276233, 0.0, 2.030199], [2.485767, 2.762, 2.030199], [1.2429, 1.5191, 4.263394], [4.0049, 1.2429, 3.857403], [1.5191, 4.2811, 4.263394], [4.2811, 4.0049, 3.857403], [-0.276233, 0.0, 6.090598], [3.038233, 2.762, 6.090598], [0.0, 0.0, 0.0], [2.762, 2.762, 0.0], [0.0, 0.0, 4.060399], [2.762, 2.762, 4.060399], [2.762, 0.0, 2.030199], [0.0, 2.762, 2.030199], [2.762, 0.0, 6.090598], [0.0, 2.762, 6.090598]]}, "structure_after_relaxing_A": {"symbols": ["O", "O", "O", "O", "O", "O", "O", "O", "O", "O", "O", "O", "Zr", "Ti", "Ti", "Ti", "Ba", "Sr", "Ba", "Sr"], "cell": [[5.524, 0.0, 0.0], [0.0, 5.524, 0.0], [0.000115, 5.7e-05, 8.172683]], "positions": [[1.199453, 1.656165, 8.172659], [3.902694, 1.237584, 8.9e-05], [1.621421, 4.286473, 8.172594], [4.324663, 3.867893, 2.4e-05], [7.9e-05, -4.4e-05, 2.113439], [2.761987, 2.762092, 2.074735], [1.388292, 1.373723, 4.086331], [4.194285, 1.431935, 4.08629], [1.329831, 4.092122, 4.086393], [4.135823, 4.150335, 4.086352], [5.524036, 0.000101, 6.059244], [2.762129, 2.761965, 6.097948], [0.0, -0.0, -0.0], [2.762, 2.762, -0.0], [5.8e-05, 2.9e-05, 4.086341], [2.762058, 2.762029, 4.086341], [2.762031, 3.2e-05, 2.106161], [6.6e-05, 2.762004, 2.120064], [2.762085, 2.6e-05, 6.066522], [5e-05, 2.762054, 6.052619]]}}], "superlattice": {"thicknesses_A": {"Ba₀.₅Sr₀.₅Zr₀.₂₅Ti₀.₇₅O₃": 22.5, "PbHf₀.₂₅Ti₀.₇₅O₃": 26.4}, "atoms_held": [1, 3, 6, 8, 11, 14, 17, 20, 23, 26, 29, 31, 34, 36, 39, 42, 45, 48, 51, 53, 56, 59, 63, 66, 70, 73, 76, 79, 82, 85, 89, 92, 95, 98, 102, 105, 108, 111, 115, 118], "structure_before_relaxing_A": {"symbols": ["O", "O", "O", "O", "O", "O", "O", "O", "O", "O", "O", "O", "O", "O", "O", "O", "O", "O", "O", "O", "O", "O", "O", "O", "O", "O", "O", "O", "O", "O", "O", "O", "O", "Zr", "Zr", "Zr", "Ti", "Ti", "Ti", "Ti", "Ti", "Ti", "Ti", "Ti", "Ba", "Ba", "Ba", "Sr", "Sr", "Sr", "Ba", "Ba", "Sr", "Sr", "Sr", "O", "O", "O", "O", "O", "O", "O", "O", "O", "O", "O", "O", "O", "O", "O", "O", "O", "O", "O", "O", "O", "O", "O", "O", "O", "O", "O", "O", "O", "O", "O", "O", "O", "O", "O", "O", "O", "O", "O", "Hf", "Hf", "Hf", "Ti", "Ti", "Ti", "Ti", "Ti", "Ti", "Ti", "Ti", "Ti", "Ti", "Pb", "Pb", "Pb", "Pb", "Pb", "Pb", "Pb", "Pb", "Pb", "Pb", "Pb", "Pb", "Pb"], "cell": [[5.524, 0.0, 0.0], [0.0, 5.524, 0.0], [0.001831, -0.028554, 48.847039]], "positions": [[1.201168, 1.627554, 48.847015], [1.199453, 1.656165, 8.172659], [1.199568, 1.656222, 16.345342], [3.902809, 1.237641, 8.172772], [3.902924, 1.237698, 16.345455], [1.623136, 4.257862, 48.84695], [1.621421, 4.286473, 8.172594], [1.621536, 4.28653, 16.345277], [4.324778, 3.86795, 8.172707], [4.324893, 3.868007, 16.34539], [7.9e-05, -4.4e-05, 2.113439], [5.524194, 1.3e-05, 10.286122], [5.524309, 7e-05, 18.458805], [2.761987, 2.762092, 2.074735], [2.762102, 2.762149, 10.247418], [2.762217, 2.762206, 18.420101], [1.388292, 1.373723, 4.086331], [1.388407, 1.37378, 12.259014], [1.388522, 1.373837, 20.431697], [4.194285, 1.431935, 4.08629], [4.1944, 1.431992, 12.258973], [4.194515, 1.432049, 20.431656], [1.329831, 4.092122, 4.086393], [1.329946, 4.092179, 12.259076], [1.330061, 4.092236, 20.431759], [4.135823, 4.150335, 4.086352], [4.135938, 4.150392, 12.259035], [4.136053, 4.150449, 20.431718], [5.524036, 0.000101, 6.059244], [5.524151, 0.000158, 14.231927], [2.762129, 2.761965, 6.097948], [2.762244, 2.762022, 14.270631], [2.762359, 2.762079, 22.443314], [-0.0, -0.0, 0.0], [5.524115, 5.7e-05, 8.172683], [5.52423, 0.000114, 16.345366], [2.762115, 2.762057, 8.172683], [2.76223, 2.762114, 16.345366], [5.524058, 2.9e-05, 4.086341], [5.524173, 8.6e-05, 12.259024], [5.524288, 0.000143, 20.431707], [2.762058, 2.762029, 4.086341], [2.762173, 2.762086, 12.259024], [2.762288, 2.762143, 20.431707], [2.762031, 3.2e-05, 2.106161], [2.762146, 8.9e-05, 10.278844], [2.762261, 0.000146, 18.451527], [5.524066, 2.762004, 2.120064], [5.524181, 2.762061, 10.292747], [5.524296, 2.762118, 18.46543], [2.762085, 2.6e-05, 6.066522], [2.7622, 8.3e-05, 14.239205], [5.52405, 2.762054, 6.052619], [5.524165, 2.762111, 14.225302], [5.52428, 2.762168, 22.397985], [1.152551, 1.69448, 24.488434], [1.153017, 1.685646, 32.602945], [1.153483, 1.676812, 40.717456], [3.827971, 1.150152, 24.528676], [3.828437, 1.141318, 32.643187], [3.828903, 1.132484, 40.757698], [3.827538, 1.152204, 0.02517], [1.696895, 4.369743, 24.478336], [1.697361, 4.360909, 32.592847], [1.697827, 4.352075, 40.707358], [4.372316, 3.825416, 24.518578], [4.372782, 3.816582, 32.633089], [4.373248, 3.807748, 40.7476], [4.371883, 3.827468, 0.015072], [0.033706, -0.015088, 26.589364], [0.034172, 5.500078, 34.703875], [0.034638, 5.491244, 42.818386], [2.726668, 2.770321, 26.547896], [2.727134, 2.761487, 34.662407], [2.7276, 2.752653, 42.776918], [1.45796, 1.299195, 28.574142], [1.458426, 1.290361, 36.688653], [1.458892, 1.281527, 44.803164], [4.218928, 1.450685, 28.534055], [4.219394, 1.441851, 36.648566], [4.21986, 1.433017, 44.763077], [1.306404, 4.060377, 28.587469], [1.30687, 4.051543, 36.70198], [1.307336, 4.042709, 44.816491], [4.067372, 4.211867, 28.547382], [4.067838, 4.203033, 36.661893], [4.068304, 4.194199, 44.776404], [5.49116, 0.010984, 22.417648], [5.491626, 0.00215, 30.532159], [5.492092, -0.006684, 38.64667], [5.492558, -0.015518, 46.761181], [2.798664, 2.74074, 30.573627], [2.79913, 2.731906, 38.688138], [2.799596, 2.723072, 46.802649], [5.524433, -0.002052, 24.503506], [5.524899, -0.010886, 32.618017], [5.525365, -0.01972, 40.732528], [2.762433, 2.759948, 24.503506], [2.762899, 2.751114, 32.618017], [2.763365, 2.74228, 40.732528], [2.762, 2.762, -0.0], [5.524666, -0.006469, 28.560762], [5.525132, -0.015303, 36.675273], [5.525598, -0.024137, 44.789784], [2.762666, 2.755531, 28.560762], [2.763132, 2.746697, 36.675273], [2.763598, 2.737863, 44.789784], [2.759501, -0.011298, 26.593104], [2.759967, -0.020132, 34.707615], [2.760433, 5.495034, 42.822126], [0.014297, 2.757644, 26.592699], [0.014763, 2.74881, 34.70721], [0.015229, 2.739976, 42.821721], [2.765365, 0.007194, 22.413908], [2.765831, -0.00164, 30.528419], [2.766297, -0.010474, 38.64293], [2.766763, -0.019308, 46.757441], [5.511035, 2.753417, 30.528825], [5.511501, 2.744583, 38.643336], [5.511967, 2.735749, 46.757847]]}, "structure_after_relaxing_A": {"symbols": ["O", "O", "O", "O", "O", "O", "O", "O", "O", "O", "O", "O", "O", "O", "O", "O", "O", "O", "O", "O", "O", "O", "O", "O", "O", "O", "O", "O", "O", "O", "O", "O", "O", "Zr", "Zr", "Zr", "Ti", "Ti", "Ti", "Ti", "Ti", "Ti", "Ti", "Ti", "Ba", "Ba", "Ba", "Sr", "Sr", "Sr", "Ba", "Ba", "Sr", "Sr", "Sr", "O", "O", "O", "O", "O", "O", "O", "O", "O", "O", "O", "O", "O", "O", "O", "O", "O", "O", "O", "O", "O", "O", "O", "O", "O", "O", "O", "O", "O", "O", "O", "O", "O", "O", "O", "O", "O", "O", "O", "Hf", "Hf", "Hf", "Ti", "Ti", "Ti", "Ti", "Ti", "Ti", "Ti", "Ti", "Ti", "Ti", "Pb", "Pb", "Pb", "Pb", "Pb", "Pb", "Pb", "Pb", "Pb", "Pb", "Pb", "Pb", "Pb"], "cell": [[5.524, 0.0, 0.0], [0.0, 5.524, 0.0], [0.001831, -0.028554, 48.847039]], "positions": [[1.171031, 1.645578, 48.967331], [1.199453, 1.656165, 8.172659], [1.200738, 1.656783, 16.338916], [3.902809, 1.237641, 8.172772], [3.901135, 1.237476, 16.343372], [1.626619, 4.266222, 48.811166], [1.621421, 4.286473, 8.172594], [1.622862, 4.283274, 16.346284], [4.324778, 3.86795, 8.172707], [4.323594, 3.86561, 16.339456], [5.517397, 0.002347, 2.131156], [5.524194, 1.3e-05, 10.286122], [5.52017, 0.013689, 18.454786], [2.760988, 2.756901, 2.089172], [2.762102, 2.762149, 10.247418], [2.770292, 2.761643, 18.4305], [1.380172, 1.368307, 4.105831], [1.388407, 1.37378, 12.259014], [1.395815, 1.398712, 20.420655], [4.183713, 1.423482, 4.100709], [4.1944, 1.431992, 12.258973], [4.206905, 1.470047, 20.434662], [1.326355, 4.08449, 4.095764], [1.329946, 4.092179, 12.259076], [1.330137, 4.114283, 20.419159], [4.12855, 4.139284, 4.104649], [4.135938, 4.150392, 12.259035], [4.133173, 4.18404, 20.443253], [5.522435, -0.005337, 6.067714], [5.524151, 0.000158, 14.231927], [2.759045, 2.762315, 6.108249], [2.762244, 2.762022, 14.270631], [2.738063, 2.828192, 22.447102], [0.015556, 0.019644, -0.00571], [5.524115, 5.7e-05, 8.172683], [5.524639, -0.003601, 16.356071], [2.762115, 2.762057, 8.172683], [2.763012, 2.757564, 16.313378], [5.537573, 0.02293, 4.087063], [5.524173, 8.6e-05, 12.259024], [5.514455, -0.056457, 20.452451], [2.778141, 2.781227, 4.110095], [2.762173, 2.762086, 12.259024], [2.753576, 2.694859, 20.394969], [2.763204, 0.004038, 2.109073], [2.762146, 8.9e-05, 10.278844], [2.761443, -0.016546, 18.46321], [5.541105, 2.778344, 2.166047], [5.524181, 2.762061, 10.292747], [5.522451, 2.743134, 18.459746], [2.7638, 0.004021, 6.071783], [2.7622, 8.3e-05, 14.239205], [5.529884, 2.770077, 6.062312], [5.524165, 2.762111, 14.225302], [5.507524, 2.719908, 22.360434], [1.141081, 1.720235, 24.449973], [1.153017, 1.685646, 32.602945], [1.148337, 1.667464, 40.706557], [3.859809, 1.197537, 24.44099], [3.828437, 1.141318, 32.643187], [3.813147, 1.117108, 40.739977], [3.837182, 1.183548, -0.036828], [1.704564, 4.39465, 24.47565], [1.697361, 4.360909, 32.592847], [1.668118, 4.322269, 40.720826], [4.362733, 3.855418, 24.431597], [4.372782, 3.816582, 32.633089], [4.355783, 3.810409, 40.730458], [4.324782, 3.857124, 0.134213], [0.027613, 0.079349, 26.569021], [0.034172, 5.500078, 34.703875], [-0.067614, 5.494805, 42.814664], [2.773076, 2.843967, 26.537455], [2.727134, 2.761487, 34.662407], [2.67957, 2.688053, 42.774338], [1.417205, 1.409995, 28.555884], [1.458426, 1.290361, 36.688653], [1.330236, 1.337754, 44.798583], [4.217165, 1.490634, 28.541106], [4.219394, 1.441851, 36.648566], [4.077495, 1.333905, 44.787173], [1.378695, 4.181546, 28.548358], [1.30687, 4.051543, 36.70198], [1.286637, 4.06073, 44.797231], [4.110655, 4.244251, 28.541562], [4.067838, 4.203033, 36.661893], [4.067003, 4.133321, 44.784261], [5.569053, 0.008933, 22.399193], [5.525461, 0.062635, 30.526537], [5.492092, -0.006684, 38.64667], [5.436172, -0.048477, 46.75125], [2.792863, 2.82885, 30.572433], [2.79913, 2.731906, 38.688138], [2.679411, 2.67776, 46.800902], [5.519025, -0.020677, 24.492712], [5.524899, -0.010886, 32.618017], [5.537538, -0.012833, 40.728126], [2.752598, 2.720295, 24.422004], [2.762899, 2.751114, 32.618017], [2.784171, 2.756768, 40.716782], [2.793155, 2.780965, 0.057154], [5.514761, -0.079806, 28.555327], [5.525132, -0.015303, 36.675273], [5.603711, -0.002297, 44.781668], [2.764222, 2.660762, 28.530046], [2.763132, 2.746697, 36.675273], [2.85637, 2.785163, 44.797267], [2.730178, -0.190642, 26.5817], [2.759967, -0.020132, 34.707615], [2.875015, 5.608907, 42.813119], [-0.017056, 2.645987, 26.559032], [0.014763, 2.74881, 34.70721], [0.163869, 2.771728, 42.813], [2.734628, -0.125901, 22.434935], [2.7445, -0.152626, 30.525017], [2.766297, -0.010474, 38.64293], [2.890365, 0.109982, 46.733845], [5.514442, 2.658616, 30.524708], [5.511501, 2.744583, 38.643336], [5.732219, 2.799039, 46.791347]]}}, "run_times": ["r²SCAN relaxation of a strained layer in the DFT code, 4 runs (20 atoms): 38 to 107 s each on 16 vCPUs (AMD EPYC, Intel Xeon).", "r²SCAN bands and permittivity of a strained layer in the DFT code, 2 runs (20 atoms): 166 to 265 s each on 16 vCPUs (Intel Xeon).", "r²SCAN, HSE06, dielectric-dependent hybrid and spin–orbit levels of a strained layer in the DFT code, 2 runs (20 atoms): 245 to 380 s each on 16 vCPUs (AMD EPYC, Intel Xeon).", "r²SCAN relaxation of the superlattice (120 atoms): 624 s on 16 vCPUs (Intel Xeon)."]}